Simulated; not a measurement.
{"formula": "BaRh4As12", "space_group": "Im-3", "property": "relaxed structure and formation energy", "method": {"name": "r²SCAN", "program": "dft", "known_error": "On compounds other than oxides and halides in our tests, it missed measured formation enthalpies by 0.06 eV per atom and volumes by 1.6% on average. Its competing phases and elements may have used any of our builds. Put on one zero, their energies agreed within 0.13 meV per atom in nine of ten, but about one magnetic run in fifty ended in another state."}, "notes": ["A learned potential took the relaxation's first steps, and DFT finished it. No distortion of lower symmetry was looked for, except any that an order of spins or orbitals brings, so the crystal may be unstable against one.", "The hull is built from a list of measured and predicted phases of these elements, in the same method. Most of those were relaxed by a learned potential and then loosely by DFT, which in a few left the potential's cell as it was.", "In our tests the cohesive energies of 22 transition metals missed by 0.4 eV per atom on average, and a compound carries its elements' errors in proportion.", "The states at the Fermi level are averaged over about 0.1 eV.", "The formation energy is relative to bcc Ba, fcc Rh and black As (not its usual form).", "Our list of phases has no other structure of this formula, so none was compared."], "values": {"formation_energy_eV_per_atom": -0.569, "energy_above_hull_meV_per_atom": 39, "cohesive_energy_eV_per_atom": 4.0, "band_gap_eV": 0.0, "states_at_fermi_level_per_eV_per_atom": 0.45, "unenhanced_sommerfeld_coefficient_mJ_per_K2_per_mol_of_atoms": 1.05, "density_g_per_cm3": 7.49, "volume_Å3_per_atom": 18.88, "magnetic_order": "none", "dimensions_of_bonding": 3, "is_polar": false, "nearest_neighbours_Å": {"Rh–As": 2.49, "Ba–As": 3.31}, "neighbours": {"Ba": "12 As at 3.31 Å [distorted BaAs₁₂ icosahedron]", "Rh": "6 As at 2.49 Å [RhAs₆ octahedron, angles 82 to 98°]", "As": "2 Rh at 2.49 Å, 2 As at 2.53 and 2.58 Å and 1 Ba at 3.31 Å"}, "shortest_distances_of_other_pairs_Å": {"Ba–Rh": 3.74}, "lowest_mixture_of_other_formulas": [{"formula": "RhAs3", "space_group": "Im-3", "share_of_atoms": 0.627, "formation_energy_eV_per_atom": -0.493, "structure_is_from": "the Materials Project"}, {"formula": "RhAs2", "space_group": "P2_1/c", "share_of_atoms": 0.235, "formation_energy_eV_per_atom": -0.568, "structure_is_from": "the Materials Project"}, {"formula": "Ba3As4", "space_group": "Fdd2", "share_of_atoms": 0.137, "formation_energy_eV_per_atom": -1.203, "structure_is_by_analogy": true}], "energy_above_that_mixture_meV_per_atom": 39}, "structure": {"cell": {"a": 8.627}, "sites": [["Ba", "2a", 0, 0, 0], ["Rh", "8c", 0.25, 0.25, 0.25], ["As", "24g", 0, 0.1495, 0.3536]], "relaxed_in": "r²SCAN", "before_relaxation": {"source": "a calculated one from the Alexandria database", "space_group": "Im-3", "cell": {"a": 8.702}, "sites": [["Ba", "2a", 0, 0, 0], ["Rh", "8c", 0.25, 0.25, 0.25], ["As", "24g", 0, 0.1503, 0.3534]]}}, "notes_on_the_results": {"notes": ["Through its 12 As, Ba shares faces with 8 Rh. Through its 6 As, Rh shares faces with 2 Ba, and corners with 6 Rh (Rh–As–Rh 120°).", "The relaxed crystal is itself among the listed phases, one from Alexandria.", "No lower state came from starting with parallel or opposed spins."]}, "run_times": {"relaxation_and_ground_state": ["The learned potential PET-MAD, first guess at the structure, which DFT may not use (17 atoms): 10 s on 4 vCPUs (AMD EPYC).", "r²SCAN single point, 6 runs (17 atoms): from 11 s (5×5×5 k-mesh, light settings) to 27 s (256 k-points) on 4 vCPUs (AMD EPYC), summing to 96 s.", "r²SCAN single point, 3 runs (spin-polarised, light settings): from 11 s to 21 s (both of those: 34 atoms, 54 k-points) on 16 vCPUs (AMD EPYC), summing to 48 s.", "r²SCAN relaxation (17 atoms, 5×5×5 k-mesh, 5 steps): 15 s on 16 vCPUs (AMD EPYC).", "r²SCAN single point with band energies (17 atoms, 6×6×6 k-mesh, bands at 59 k-points): 16 s on 16 vCPUs (AMD EPYC).", "Together these used 28 vCPU-minutes."]}}